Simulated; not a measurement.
{"formula": "Co4As3S5", "space_group": "R3", "property": "orbital make-up of the electronic states", "method": {"name": "r²SCAN, with Löwdin's projections of the states", "program": "our DFT code", "known_error": "In our tests on 61 crystals, our DFT code and VASP agreed within 0.05 eV on a centre and 1 point on a share nine times in ten, but another choice of orbitals often changes a share by 10 to 60% of itself, and typically moves a centre by 0.1 eV, or by 0.3 for an early metal's d and 0.7 for a metal's p."}, "notes": ["Our DFT code projects the states on free atoms' orbitals, made orthogonal by Löwdin's method, and our own script averages over energy, so counts and shares are approximate.", "A shell's centre is the mean energy of the middle 80% of its filled states, over all its element's atoms, and its marks are the means around their 10% and 90% points. Its count includes its share of the bonds, so a formally empty shell has one too.", "Energies are from the Fermi level, and states are counted down to −12 eV, or −17 for As 4s, As 4p and S 3p. A shell may have gaps between its marks, so its centre is a mean and needn't be a level. Weight in a distant band can pull a mark far out, and the centre too.", "Densities of states are of both spins, and are converged to about 5%, except beside narrow peaks and in dips. Those at the Fermi level are averaged over about 0.1 eV, so beside a steep edge they take in its tail.", "The rest of the states lies in shells that aren't named, such as most elements' outer s, or in no orbital, as between the atoms. Most metals' empty p shells aren't projected on, so their neighbours' counts and shares take in part of that weight.", "The remaining notes are on the crystal's structure and ground state.", "r²SCAN can give a metal moments that are too large, or that the real one lacks, and can choose the wrong order."], "values": {"filled_shells": {"Co 3d": {"electrons_per_atom": 7.8, "centre_eV": -2.4, "lower_mark_eV": -4.8, "upper_mark_eV": -1.5}, "As 4s": {"electrons_per_atom": 1.7, "centre_eV": -11.4, "lower_mark_eV": -14.9, "upper_mark_eV": -6.2}, "As 4p": {"electrons_per_atom": 3.3, "centre_eV": -4.27, "lower_mark_eV": -9.3, "upper_mark_eV": -1.7}, "S 3p": {"electrons_per_atom": 4.4, "centre_eV": -5.3, "lower_mark_eV": -8.4, "upper_mark_eV": -2.3}}, "states_at_the_fermi_level_per_eV_per_atom": 0.28, "mean_states_per_eV_per_atom_in_ranges_from_the_fermi_level": {"−1.5 to 0 eV": 0.26, "−0.3 to 0 eV": 0.18, "0 to 0.3 eV": 0.32, "0 to 1.5 eV": 0.51}, "shares_at_the_fermi_level_percent": {"Co 3d": 60, "S 3p": 23, "As 4p": 7, "As 4s": 4, "the rest": 6}, "states_at_the_fermi_level_per_eV_per_atom_of_its_element": {"Co 3d": 0.5, "As 4s": 0.044, "As 4p": 0.08, "S 3p": 0.15}}, "structure": {"cell": {"a": 7.859, "c": 9.588}, "sites": [["Co", "3a", 0, 0, 0], ["Co", "9b", 0.0007, 0.5067, 0.992], ["As", "9b", 0.0074, 0.2519, 0.8672], ["S", "3a", 0, 0, 0.3781], ["S", "3a", 0, 0, 0.6058], ["S", "9b", 0.0909, 0.6772, 0.7876]], "relaxed_in": "r²SCAN", "starting_structure": "a calculated one, made by putting other elements into a structure from the Materials Project or the Crystallography Open Database and relaxing it with the learned potential PET-OMat"}, "ground_state": {"method": "r²SCAN", "program": "our DFT code", "energy_above_hull_meV_per_atom": 40, "magnetic_order": "ferromagnetic"}, "notes_on_the_results": {"notes": ["Within 1.5 eV of the Fermi level the density of states, per eV and atom and averaged over about 0.1 eV, is highest (1.33) at the lower end of that range. Unaveraged, it is under 0.002, as in a gap or a very light band, from about −1.02 to −0.67 eV."]}, "run_times": {"this_property": ["Our DFT code, r²SCAN single point with density of states (12 atoms, 7×7×7 k-mesh, 12×12×12 k-mesh for the density of states, spin-polarised): 2.0 min on 16 vCPUs (AMD EPYC)."]}}